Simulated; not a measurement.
{"formula": "NiVSe2", "space_group": "P2_1/c", "property": "refractive index and optical absorption", "method": {"name": "r²SCAN+rVV10 by independent particles, moved to HSE06's gap, without excitons, local fields, phonons or spin–orbit coupling", "program": "dft", "known_error": "Our tests don't cover a spectrum that fails its checks."}, "notes": ["HSE06 can open a false gap in a magnetic chalcogenide, pnictide or intermetallic compound of V, Cr, Fe, Co or Ni that is really a metal, or make a real gap far too wide: in one of our tests three times the measured one.", "Coordinates of k are in the reciprocal axes of the conventional cell.", "The remaining notes are on the crystal's structure and ground state.", "r²SCAN+rVV10 can choose the wrong magnetic order, or give one to a crystal that really has none."], "caution": "Some of these results are doubtful; see the notes after them.", "structure": {"cell": {"a": 7.479, "b": 5.879, "c": 7.534, "beta": 118.45}, "sites": [["Ni", "4e", 0.1297, 0.1431, 0.0596], ["V", "4e", 0.0295, 0.527, 0.8191], ["Se", "4e", 0.2102, 0.7436, 0.1413], ["Se", "4e", 0.3108, 0.2441, 0.3986]], "relaxed_in": "r²SCAN+rVV10", "starting_structure": "a guess, made by putting other elements into a known structure and scaling its cell"}, "values": {"refractive_index_at_589_nm": null, "onset_of_direct_absorption_at_1_per_μm_eV": null}, "ground_state": {"method": "r²SCAN+rVV10", "program": "dft", "energy_above_hull_meV_per_atom": 97, "magnetic_order": "antiferromagnetic"}, "notes_on_the_results": {"notes": ["The unshifted direct gap is under 0.15 eV. The dipoles grow as one over that gap, and a shift doesn't shrink them, so the absorption near the edge can be far too high. So none of the figures in these notes is given as a value.", "Optical spectrum by independent particles, in the DFT code with r²SCAN+rVV10, without excitons, local fields, phonons or spin–orbit coupling. Every transition is moved up by 0.83 eV, which makes the least direct gap 0.92 eV, as in HSE06. The band gap in HSE06 is 0.80 eV, and without phonons nothing is absorbed between the two.", "The transition across r²SCAN+rVV10's least direct gap, at a point near k = (0, 0.18, 0), is weak: its Kane energy 2|p|²/m is 0.08 eV, as a mean over polarisations. No transition at that point up to 3.0 eV higher has a mean Kane energy of 1 eV.", "Averaged over polarisations, absorption reaches 1 per μm (10⁴ cm⁻¹) at 0.92 eV, which is 0.12 eV above the band gap of 0.80 eV, and 10 per μm at 1.03 eV. At 589 nm (2.10 eV) it is 44 per μm.", "The polarisations' onsets lie close together: their spread, from where one reaches 1 per μm to where all do, is 0.04 eV.", "Up to 8 eV, the mean ε₂, smoothed by 0.1 eV, has peaks of 37 at 1.3 eV and 7.0 at 6.3 eV.", "With the ions held, the mean permittivity is 23.67 in the static limit, for a long-wave index of 4.87 and a birefringence of 1.955. At 589 nm the mean refractive index is 3.43 (3.15 along b, 2.97 nearly perpendicular to the bc plane and 4.25 at 6° from c), with a birefringence of 1.289. That photon's energy lies above the direct gap, so the index there is the real part of a complex one, and can change fast with the wavelength. The mean index doesn't rise from 656 nm to 486, where it is 3.68 and 3.60, so it has no Abbe number.", "Sunlight (AM1.5G) offers 54.5 mA/cm² above the band gap of 0.80 eV, of which a film 500 nm thick on a mirror, with no reflection at its front, absorbs 52.0 by direct transitions. With only the radiative loss of a perfect absorber with that gap, the film's efficiency would be 24.7%.", "The shift exceeds the gap that it corrects, so the strength of the absorption near the edge is uncertain. In a magnet one shift for all transitions is crude, and those within an ion's own shell, which colour many such crystals, are missing. Local fields would lower the index and the absorption most for light polarised perpendicular to its layers.", "The remaining notes are on the crystal's structure and ground state.", "Calculated moments can open a gap as narrow as this crystal's in one that is really a metal, as r²SCAN's do in TaSe₂, though a real gap may also be wider."]}, "run_times": {"this_property": ["HSE06 single point with band energies, 5 runs (16 atoms, 30 k-points, spin-polarised): from 93 s to 4.9 min (both of those: bands at 10 k-points) on 16 vCPUs, summing to 16 min.", "PBEsol+U single point, 2 runs (16 atoms, 8 k-points, spin-polarised): 14 to 23 s each on 4 vCPUs (Intel Xeon).", "PBEsol+U search for the lowest filling of the orbitals (16 atoms, 8 k-points, spin-polarised, light settings): 4.7 min on 4 vCPUs (Intel Xeon).", "r²SCAN+rVV10 single point with independent-particle optics (16 atoms, 300 k-points, 150-point k-mesh for the optics, 224 bands, k·p interpolation between the k-points, spin-polarised): 99 s on 16 vCPUs (AMD EPYC).", "r²SCAN+rVV10 single point with independent-particle optics (16 atoms, 300 k-points, 1 k-point for the optics, 60 empty bands, spin-polarised): 3.2 min on 16 vCPUs (AMD EPYC).", "Together these used 6.0 vCPU-hours."]}}